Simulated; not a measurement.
{"formula": "BaCdGeS4", "space_group": "Fdd2", "property": "effective masses", "method": {"name": "r²SCAN+rVV10 without spin–orbit coupling or phonons, as the bare bands' conductivity masses, averaged over each edge's carriers at 300 K", "program": "The DFT code and BoltzTraP2 26.3.1", "known_error": "We have no test on bands as narrow as its holes', whose masses depend strongly on the functional, and whose real carriers often hop as small polarons, while in our tests the electrons' masses of 12 semiconductors were 8% off HSE06's."}, "notes": ["A carrier's mass is the harmonic mean over directions.", "The distance to the next band is the least at one k-point, among the states within 0.1 eV of the edge.", "The remaining notes are on the crystal's structure and ground state.", "The gap in r²SCAN+rVV10 is typically 20 to 30% too narrow, by our tests."], "values": {"electron_mass_mₑ": 1.3, "electron_masses_by_direction_mₑ": {"along b": 0.71, "along a": 1.8, "along c": 2.8}, "electron_density_of_states_mass_mₑ": 1.5, "effective_density_of_conduction_states_at_300_K_per_cm3": 4.4e+19, "conduction_bottom_at": "Γ", "distance_to_the_next_conduction_band_eV": 0.18, "hole_mass_mₑ": 3.6, "hole_masses_by_direction_mₑ": {"along c": 2.4, "along b": 3.8, "along a": 6.1}, "hole_density_of_states_mass_mₑ": 6.9, "effective_density_of_valence_states_at_300_K_per_cm3": 4.5e+20, "valence_top_at": "Γ", "distance_to_the_next_valence_band_eV": 0.0}, "structure": {"cell": {"a": 21.247, "b": 21.713, "c": 12.798}, "sites": [["Ba", "8a", 0, 0, 0], ["Ba", "8a", 0, 0, 0.4887], ["Ba", "16b", 0.0035, 0.2483, 0.9942], ["Cd", "16b", 0.0761, 0.3747, 0.2798], ["Cd", "16b", 0.1123, 0.3762, 0.7503], ["Ge", "16b", 0.0664, 0.1253, 0.2067], ["Ge", "16b", 0.1108, 0.1251, 0.7493], ["S", "16b", 0.0257, 0.3748, 0.6223], ["S", "16b", 0.0349, 0.1235, 0.8661], ["S", "16b", 0.0418, 0.1267, 0.3738], ["S", "16b", 0.0498, 0.3753, 0.0922], ["S", "16b", 0.1143, 0.0443, 0.6422], ["S", "16b", 0.1139, 0.207, 0.6445], ["S", "16b", 0.1175, 0.0432, 0.1462], ["S", "16b", 0.1177, 0.2065, 0.144]], "relaxed_in": "r²SCAN+rVV10", "starting_structure": "a calculated one from the Materials Project"}, "ground_state": {"method": "r²SCAN+rVV10", "program": "dft", "energy_above_hull_meV_per_atom": 0, "magnetic_order": "none"}, "run_times": {"this_property": ["r²SCAN+rVV10 single point with band energies, 6 runs (56 atoms, 2×2×2 k-mesh): from 25 s (bands at 12 k-points) to 20 min (bands at 320 k-points) on 16 vCPUs, summing to 50 min.", "BoltzTraP2, band interpolation and Boltzmann transport (56 atoms, 22 bands, 366 irreducible k-points): 9 s on 4 vCPUs (AMD EPYC).", "Together these used 13 vCPU-hours."]}}